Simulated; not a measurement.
{"formula": "ScMgGa3", "space_group": "Cmcm", "property": "plasma frequency and Fermi velocity", "method": {"name": "r²SCAN", "program": "The DFT code and BoltzTraP2 26.3.1", "known_error": "In our tests on 28 metals, its plasma frequencies missed the measured ones by 13% in the median and were mostly too high, most of all in the magnets Fe and FeSn, at 1.7 and 2.6 times the measured."}, "notes": ["BoltzTraP2 interpolated the bands from 527 irreducible k-points. The sums over the Fermi surface are at 300 K, without spin–orbit coupling. The plasma frequency is Drude's, unscreened. All electrons are taken to have one mean free path λ, which isn't calculated. Correlations that make electrons heavier are left out."], "structure": {"cell": {"a": 3.36, "b": 25.492, "c": 4.21}, "sites": [["Sc", "4c", 0, 0.0733, 0.25], ["Mg", "4c", 0, 0.7864, 0.25], ["Ga", "4c", 0, 0.3781, 0.25], ["Ga", "4c", 0, 0.4755, 0.25], ["Ga", "4c", 0, 0.6772, 0.25]], "relaxed_in": "r²SCAN", "starting_structure": "a calculated one from the Alexandria database"}, "values": {"plasma_frequency_eV": 4.23, "rms_fermi_velocity_1e5_m_per_s": 7.07, "resistivity_times_mean_free_path_1e-16_ohm_m2": 20.9, "lowest_plasma_frequency_eV": 2.08, "highest_plasma_frequency_eV": 6.04, "resistivity_times_mean_free_path_along_best_axis_1e-16_ohm_m2": 10.5, "resistivity_times_mean_free_path_along_worst_axis_1e-16_ohm_m2": 69.6}, "ground_state": {"method": "r²SCAN", "program": "dft", "energy_above_hull_meV_per_atom": 27, "magnetic_order": "none"}, "notes_on_the_results": {"notes": ["The plasma frequency is 6.04 eV along a, 3.57 along c and 2.08 along b, with a root mean square of 4.23. On their own k-mesh, these sums have 0.25 states per eV and atom at the Fermi level.", "The resistivity times λ is 10.5 × 10⁻¹⁶ Ω m² along a, 29.2 along c and 69.6 along b, with a harmonic mean of 20.9."]}, "run_times": {"this_property": ["r²SCAN single point with band energies, 5 runs (10 atoms, 384 k-points): from 12 s (bands at 96 k-points) to 16 s (bands at 527 k-points) on 16 vCPUs (AMD EPYC), summing to 69 s.", "BoltzTraP2, band interpolation and Boltzmann transport, 3 runs (10 atoms, 7 bands): from 6 s (96 irreducible k-points) to 9 s (527 irreducible k-points) on 4 vCPUs (AMD EPYC), summing to 22 s.", "Together these used 20 vCPU-minutes."]}}